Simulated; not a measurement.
{"formula": "Ag2TcI6", "space_group": "R-3", "property": "electric field gradients and quadrupole couplings", "method": {"name": "r²SCAN+rVV10", "program": "dft", "known_error": "In our tests on 74 crystals, none a known magnet or with a U, 83 quadrupole couplings lay typically 10% from the measured ones, but small ones can be far off, and in four salts with nearly degenerate d orbitals Fe's Mössbauer splittings were mostly 1.6 to 3 times too large."}, "notes": ["The gradients are for atoms at rest. Vzz is the tensor's principal value of largest size. A coupling is the size of eQVzz/h, for the isotope's tabulated quadrupole moment Q (Stone, IAEA, INDC(NDS)-0833, 2021).", "Spin–orbit coupling is left out, which can move the gradients at and beside I. In our tests it moved some heavy elements' by next to nothing, and Bi's in Bi₂Se₃ by over half.", "The gradients are those of the magnetic state, whose order, uneven filling of the orbitals or slight distortion can give a site a gradient or an asymmetry that the structure's symmetry forbids. Where it makes a site's atoms differ, the largest is given. An NQR line leaves out the hyperfine field of that order, which would split it.", "The remaining notes are on the crystal's structure and ground state.", "Without a U, the gap in r²SCAN+rVV10 of a compound with moments on an open d shell can be several times too narrow.", "r²SCAN+rVV10 can choose the wrong magnetic order, or give one to a crystal that really has none."], "caution": "The crystal's structure or ground state is in some doubt; see the notes after the results.", "structure": {"cell": {"a": 7.279, "c": 19.433}, "sites": [["Ag", "6c", 0, 0, 0.3192], ["Tc", "3a", 0, 0, 0], ["I", "18f", 0.0172, 0.3136, 0.0829]], "relaxed_in": "r²SCAN+rVV10", "starting_structure": "a calculated one, made by putting other elements into a structure from the Materials Project or the Crystallography Open Database and relaxing it with the learned potential PET-OMat"}, "values": {"sites": {"Ag": {"Vzz_1e21_V_per_m2": 1.08, "asymmetry": 0.06}, "Tc": {"Vzz_1e21_V_per_m2": 0.3, "asymmetry": 0.26, "isotope": "99Tc", "quadrupole_coupling_size_MHz": 0.929, "highest_NQR_line_MHz": 0.154}, "I": {"Vzz_1e21_V_per_m2": 38.2, "asymmetry": 0.17, "Vzz_axis": "towards a neighbouring Tc", "isotope": "127I", "quadrupole_coupling_size_MHz": 635, "highest_NQR_line_MHz": 189}}}, "ground_state": {"method": "r²SCAN+rVV10", "program": "dft", "energy_above_hull_meV_per_atom": 0, "magnetic_order": "antiferromagnetic"}, "notes_on_the_results": {"notes": ["By Löwdin's projections, I's p orbital along the axis of Vzz holds 1.58 electrons, and the two across it 1.85 each on average. These counts move charge from anions to cations, so they compare only between sites with like neighbours, and to about 0.03 electron. In our tests such counts followed large changes of a gradient, but not always those of about 10%.", "The remaining notes are on the crystal's structure and ground state.", "The crystal's relaxation moved far from the starting structure.", "A non-collinear magnetic order, of which none was calculated, is likely to be lower."]}, "run_times": {"this_property": ["r²SCAN+rVV10 single point with electric field gradients (18 atoms, 64 k-points, spin-polarised): 1.9 min on 16 vCPUs (Intel Xeon).", "r²SCAN+rVV10 single point (18 atoms, 64 k-points, spin-polarised): 2.0 min on 16 vCPUs (Intel Xeon).", "Together these used 63 vCPU-minutes."]}}